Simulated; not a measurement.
{"formula": "Ca2UH8", "space_group": "Immm", "property": "Bader charges", "method": {"name": "r²SCAN, with Bader's analysis of the density", "program": "our DFT code", "known_error": "In our tests on over 100 crystals, our DFT code's and VASP's mean charges of an element differed by 0.01 e in the median, and by about 0.3 e at most, in perchlorates, where our DFT code's match a calculation with all the electrons."}, "notes": ["Sites are numbered by element in the order of the structure's list, and are given only where an element's atoms differ by 0.05 e or more.", "A Bader charge is not an oxidation state: in a salt it's usually smaller, and in an alloy it also counts how the atoms share the space.", "Our own script averages the atoms' charges, and gives any maximum of the density on a bond between two like atoms of a non-metal or metalloid to those atoms.", "The values leave out spin–orbit coupling.", "The remaining notes are on the crystal's structure and ground state.", "A partly filled 5f shell has several states in r²SCAN, and a calculation can end in one that is up to 0.1 eV per atom above the lowest, with another gap and another ranking of the magnetic orders.", "The ground state's moments on uranium are the spins alone, without the orbital moments that spin–orbit coupling brings. The real moments on uranium, and their order, may be quite different, or they may vanish.", "r²SCAN puts the filled 5f levels of uranium too high and the empty ones too low, so the real gap may be much wider than r²SCAN's.", "With spin–orbit coupling a gap in r²SCAN is usually too narrow, so it needn't be nearer the real one than the gap without.", "r²SCAN can choose the wrong magnetic order, or give one to a crystal that really has none."], "caution": "The crystal's structure or ground state is in some doubt; see the notes after the results.", "structure": {"cell": {"a": 3.569, "b": 5.565, "c": 11.068}, "sites": [["Ca", "4i", 0, 0, 0.3218], ["U", "2a", 0, 0, 0], ["H", "4h", 0, 0.2344, 0.5], ["H", "4j", 0.5, 0, 0.1368], ["H", "8l", 0, 0.2585, 0.152]], "relaxed_in": "r²SCAN", "starting_structure": "a calculated one from the Alexandria database"}, "values": {"mean_charges_e": {"Ca": 1.49, "U": 2.0, "H": -0.62}, "charges_of_unlike_sites_e": {"H1": -0.6, "H2": -0.55, "H3": -0.67}, "mean_basin_volumes_Å3": {"Ca": 12.6, "U": 18.4, "H": 8.3}}, "ground_state": {"method": "r²SCAN", "program": "our DFT code", "energy_above_hull_meV_per_atom": 0, "magnetic_order": "antiferromagnetic"}, "notes_on_the_results": {"notes": ["The remaining notes are on the crystal's structure and ground state.", "In its magnetic order, a distortion shifts atoms by up to 0.03 Å, which is averaged out in the structure that is given."]}, "run_times": {"this_property": ["Our DFT code, r²SCAN single point with Bader charges (44 atoms, 144 k-points, spin-polarised): 2.2 min on 16 vCPUs (Intel Xeon)."]}}